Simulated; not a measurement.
{"formula": "AgSiP", "space_group": "R3m", "property": "relaxed structure and formation energy", "method": {"name": "r²SCAN", "program": "dft", "known_error": "On compounds other than oxides and halides in our tests, it missed measured formation enthalpies by 0.06 eV per atom and volumes by 1.6% on average. Its competing phases and elements may have used any of our builds. Put on one zero, their energies agreed within 0.13 meV per atom in nine of ten, but about one magnetic run in fifty ended in another state."}, "notes": ["A learned potential took the relaxation's first steps, and DFT finished it. No distortion of lower symmetry was looked for, except any that an order of spins or orbitals brings, so the crystal may be unstable against one.", "The hull is built from a list of measured and predicted phases of these elements, in the same method. Most of those were relaxed by a learned potential and then loosely by DFT, which in a few left the potential's cell as it was.", "In our tests the cohesive energies of 22 transition metals missed by 0.4 eV per atom on average, and a compound carries its elements' errors in proportion.", "The formation energy is relative to fcc Ag, diamond Si and black P (measured enthalpies usually start from red P or else from white P, which lies higher).", "Our list of phases has no other structure of this formula, so none was compared."], "values": {"formation_energy_eV_per_atom": -0.064, "energy_above_hull_meV_per_atom": 57, "cohesive_energy_eV_per_atom": 3.7, "band_gap_eV": 1.05, "gap_is_direct": false, "least_direct_gap_eV": 1.32, "density_g_per_cm3": 4.47, "volume_Å3_per_atom": 20.67, "magnetic_order": "none", "dimensions_of_bonding": 3, "is_polar": true, "nearest_neighbours_Å": {"Si–P": 2.27, "Ag–Si": 2.42}, "neighbours": {"Ag": "1 Si at 2.42 Å and 1 P at 2.44 Å (Si–Ag–P 180°)", "Si": "3 P at 2.27 Å and 1 Ag at 2.42 Å [SiP₃, with angles of 100°]", "P": "3 Si at 2.27 Å and 1 Ag at 2.44 Å [PSi₃Ag tetrahedron, angles 100 to 118°]"}, "shortest_distances_of_other_pairs_Å": {"Ag–Ag": 3.48, "Si–Si": 3.48}, "lowest_mixture_of_other_formulas": [{"formula": "SiP", "space_group": "Cmc2_1", "share_of_atoms": 0.667, "formation_energy_eV_per_atom": -0.182, "structure_is_from": "the Materials Project"}, {"formula": "Ag", "share_of_atoms": 0.333}], "energy_above_that_mixture_meV_per_atom": 57}, "structure": {"cell": {"a": 3.481, "c": 17.728}, "sites": [["Ag", "3a", 0, 0, 0], ["Si", "3a", 0, 0, 0.1365], ["P", "3a", 0, 0, 0.8626]], "relaxed_in": "r²SCAN", "before_relaxation": {"source": "a guess, made by putting other elements into another crystal's structure, and relaxing or resizing it with learned potentials", "space_group": "R3m", "cell": {"a": 3.493, "c": 17.624}, "sites": [["Ag", "3a", 0, 0, 0], ["Si", "3a", 0, 0, 0.1367], ["P", "3a", 0, 0, 0.8627]]}}, "notes_on_the_results": {"notes": ["Through its 3 P, Si shares corners with 6 Si (Si–P–Si 100°). That count leaves out Ag.", "The relaxed crystal is itself among the listed phases, one built by analogy with a form of AuSiP.", "No moments survive from a start with parallel spins.", "The band gap is indirect, from a point near k = (0.14, 0.14, 1.5) to a point near k = (0, 0.42, 0.33). The least direct gap lies at a point near k = (0, 0.43, 0.29). Here k is in the reciprocal axes of the conventional cell.", "At its size, the gap in r²SCAN is typically 20 to 40% too narrow, by our tests, and can be under half the real one."]}, "run_times": {"relaxation_and_ground_state": ["The learned potential PET-MAD, first guess at the structure, which DFT may not use (3 atoms): 20 s on 4 vCPUs (AMD EPYC).", "r²SCAN single point, 2 runs (3 atoms): 6 s (196 k-points, spin-polarised) and 6 s (784 k-points) on 4 vCPUs (AMD EPYC).", "r²SCAN relaxation (3 atoms, 196 k-points, 6 steps): 8 s on 4 vCPUs (AMD EPYC).", "r²SCAN single point with band energies, 2 runs (3 atoms, 196 k-points): 6 s (bands at 53 k-points) and 7 s (bands at 100 k-points) on 4 vCPUs (AMD EPYC).", "Together these used 3.5 vCPU-minutes."]}}